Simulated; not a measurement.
{"step": "a step that breaks Hf1–O215, Hf6–O77, Hf6–O119, Hf10–O210, Hf11–O69, Hf20–O50, Hf34–O86 and N226–H229 and forms Hf6–O79, Hf6–N226, Hf14–O50 and O77–H229, which the search gave in place of Hf–O + NH₃ → Hf–NH₂ + H–O", "site": "one of the stack's own Hf–O bonds", "place": "2.1 Å into the amorphous HfO₂ from interface 1, amorphous HfO₂ under amorphous SiO₂", "stack": "amorphous HfO₂ on amorphous SiO₂", "model": "The clean cell has 225 atoms and is 11.0 × 11.0 Å in the plane. It repeats 12 Å of amorphous HfO₂ and 12 Å of amorphous SiO₂, with no vacuum. The periodic stack has 12 Å of amorphous HfO₂ and 12 Å of amorphous SiO₂, with two abrupt interfaces and no hydrogen. Both glasses were melted and quenched together, with walls to keep their cations from mixing, on the learned potential NEP89, and then annealed on the learned potential PET-MAD, while a restraint kept the layers from polarising along the normal. This one was chosen from 12 that r²SCAN relaxed, by their energies, gaps, built-in fields and odd coordinations. r²SCAN aged it by keeping whichever of 441 local disturbances lowered it, and relaxed its atoms and its period at a fixed area. It is one model of many possible local structures.", "method": "Plane-wave PAW DFT in our DFT code, with waves that fade out about a cutoff of 510 eV and end at 561, the one k-point (¼, ¼, ¼) and 0.01 eV of Gaussian smearing. A model of springs sketched routes for this step, with its possible partners and the sides from which they meet. PET-MAD and another learned potential followed those, and proposed 2 routes. The meta-GGA r²SCAN took a single point at each one's top, and relaxed the ends of each, with all atoms free in a fixed lattice. It ran a climbing-image nudged elastic band of five inner images on 1 of them. The screened hybrid HSE06 then relaxed that route's ends and band again. The values in the double range-separated hybrid HISS are single points on HSE06's structures. The values in r²SCAN+rVV10 and the GGA RPBE are single points on r²SCAN's structures. The periodic images of each stage's fitted dipole are removed by this study's own model of layered dielectrics. Every functional's start, top and end were solved with a search for lower electronic states. This is one step at one site of one model, and another mechanism can be lower. The energies have no vibrations, tunnelling or temperature.", "known_errors": "Against 10 measured activation energies of H₂'s reaction with dangling bonds and of the H's loss, with zero-point terms, HSE06 was 0.35 eV off on average (16% of their size). That missed our marks, but beat predicting no change between like cases. The others' mean misses were: HISS 0.36 eV (17%), r²SCAN 0.39 eV (18%). At the Si and Ge of a channel, its barriers counted from H₂ in the gas were on average 0.33 eV too low (21%), and its energies to free an H atom 0.48 eV too high (18%). Some of the measured barriers count from H₂ dissolved in the oxide, which could move that first error by 0.1 eV (6%) either way. Those are all in Si, SiGe, SiC or SiO₂, and no other material's, passivant's or step's energy was checked. In 162 cases drawn at random, a wider search from another seed found a top over 0.1 eV lower in r²SCAN for 11, by up to 1.05 eV (65% of its barrier). In 124 cases, VASP's r²SCAN barrier on the same structures differed by 0.01 eV on average (0.9%).", "notes": ["The path was begun for the named step, so a more direct one between these ends can be much lower.", "In HSE06 and r²SCAN the step between the relaxed ends differs from its name, as O77–H229 also forms and O191–H229 is parted at both ends.", "In HSE06 and r²SCAN no part of the molecule ends on the bond's own O191.", "In HSE06 and r²SCAN the program warned that an end may lie above its minimum, which would make the barrier from it too low.", "In HSE06 the path from the end has to climb at least 0.32 eV out of a well past the top, which is more than its barrier. So no rate is given that way.", "In HSE06 the path passes a well of at least 0.32 eV, so it is more than one step, and only one of its tops was climbed.", "In r²SCAN the path from the end has to climb at least 0.46 eV out of a well past the top, which is more than its barrier. So no rate is given that way.", "In r²SCAN the path passes a well of at least 0.46 eV, so it is more than one step, and only one of its tops was climbed.", "The two paths differ in whether Hf20–O50 changes, so some of the functionals' spread may come from that."], "conventions": "The reaction energy is the end's less the start's. Each is this route's own local minimum, with the reactants or the products side by side, and their lowest form can lie well under it. Atoms keep their numbers in the clean stack, but for added ones and the site's own H, which follow those, and z runs across the layers. Each near atom is given in one periodic image, so a bond may cross the cell's edge. An IAO charge is an atom's charge in our DFT code's intrinsic atomic orbitals.", "bonds_in_HSE06": {"broken": ["Hf1–O215", "Hf6–O77", "Hf6–O119", "Hf10–O210", "Hf11–O69", "Hf20–O50", "Hf34–O86", "N226–H229"], "formed": ["Hf6–O79", "Hf6–N226", "Hf14–O50", "O77–H229"]}, "barrier_eV": {"HSE06": 2.54, "HISS": 2.64, "r²SCAN": 2.55, "r²SCAN+rVV10": 2.58, "RPBE": 2.55}, "reverse_barrier_eV": {"HSE06": 0.06, "HISS": 0.06, "r²SCAN": 0.05, "r²SCAN+rVV10": 0.06, "RPBE": 0.02}, "reaction_energy_eV": {"HSE06": 2.48, "HISS": 2.58, "r²SCAN": 2.5, "r²SCAN+rVV10": 2.52, "RPBE": 2.53}, "eV over the neutral site alone and NH₃ in the gas": {"start": {"HSE06": -0.08, "HISS": -0.2, "r²SCAN": -0.36, "r²SCAN+rVV10": -0.7, "RPBE": 0.69}, "top": {"HSE06": 2.46, "HISS": 2.44, "r²SCAN": 2.19, "r²SCAN+rVV10": 1.88, "RPBE": 3.24}, "end": {"HSE06": 2.4, "HISS": 2.38, "r²SCAN": 2.13, "r²SCAN+rVV10": 1.82, "RPBE": 3.23}}, "agreement_of_the_functionals": {"spread_of_the_barrier": "0.10 eV, or 4% of HSE06's barrier", "all_give_the_reaction_energy_one_sign": true}, "paths": {"HSE06": {"distance_along_it_angstrom": [0.0, 3.39, 6.1, 9.42, 13.15, 16.72, 18.22], "uncorrected_energy_eV": [0.0, 0.09, 1.32, 1.25, 1.0, 2.54, 2.48], "lengths_angstrom": {"Hf1–O215": [2.12, 2.19, 2.15, 2.17, 2.14, 2.36, 2.87], "Hf6–O77": [2.12, 2.08, 2.13, 2.23, 2.29, 3.3, 3.29], "Hf6–O79": [3.29, 2.82, 3.12, 2.24, 3.22, 2.13, 2.14], "Hf6–O119": [2.19, 2.29, 2.15, 2.27, 2.17, 3.25, 3.16], "Hf6–O191": [2.38, 2.64, 2.96, 3.07, 2.35, 2.4, 2.41], "Hf6–N226": [4.48, 4.28, 5.19, 4.74, 4.83, 2.82, 2.36], "Hf10–O210": [2.29, 2.25, 2.37, 2.34, 2.3, 2.31, 3.03], "Hf11–O69": [2.65, 3.27, 3.17, 3.43, 2.98, 3.25, 3.11], "Hf14–O50": [2.92, 2.26, 2.33, 2.23, 2.51, 2.23, 2.27], "Hf20–O50": [2.37, 3.12, 3.03, 3.25, 2.77, 3.09, 2.84], "Hf34–O86": [2.56, 2.7, 2.44, 2.49, 2.46, 2.99, 2.93], "O77–H229": [5.89, 4.65, 3.62, 1.08, 0.97, 0.97, 0.97], "O191–H229": [3.38, 2.2, 0.96, 1.34, 2.48, 1.92, 1.81], "N226–H229": [1.02, 1.02, 3.07, 5.04, 5.1, 4.69, 4.23]}}, "r²SCAN": {"distance_along_it_angstrom": [0.0, 3.18, 5.67, 9.25, 12.97, 16.68, 18.04], "uncorrected_energy_eV": [0.0, 0.01, 1.38, 1.27, 0.93, 2.55, 2.49], "lengths_angstrom": {"Hf1–O215": [2.12, 2.15, 2.17, 2.15, 2.15, 2.37, 2.84], "Hf6–O77": [2.12, 2.1, 2.13, 2.24, 2.29, 3.29, 3.3], "Hf6–O79": [3.28, 3.02, 3.01, 2.26, 3.29, 2.14, 2.14], "Hf6–O119": [2.2, 2.27, 2.17, 2.3, 2.16, 3.24, 3.15], "Hf6–O191": [2.37, 2.5, 2.92, 2.95, 2.31, 2.39, 2.4], "Hf6–N226": [4.45, 4.37, 5.08, 4.69, 4.82, 2.83, 2.38], "Hf10–O210": [2.3, 2.28, 2.38, 2.33, 2.29, 2.33, 3.02], "Hf11–O69": [2.61, 3.16, 3.13, 3.44, 2.63, 3.21, 3.05], "Hf14–O50": [2.88, 2.29, 2.31, 2.23, 2.9, 2.23, 2.29], "Hf34–O86": [2.56, 2.62, 2.44, 2.46, 2.43, 2.95, 2.91], "O77–H229": [5.81, 4.86, 3.68, 0.97, 0.98, 0.97, 0.98], "O191–H229": [3.31, 2.36, 0.97, 1.96, 2.49, 1.93, 1.82], "N226–H229": [1.02, 1.02, 3.0, 5.65, 5.06, 4.7, 4.26]}}}, "hydrogen's_vibrations_in_r²SCAN": {"moving_atoms_with_all_others_held": ["H229"], "harmonic_modes_per_cm": {"start": [1145, 1213, 3302], "top": [483, 1092, 3474], "end": [534, 1112, 3377]}, "note": "The top's unstable mode needs atoms that are held here, so it isn't among these, and the top's zero-point term keeps a mode too many.", "zero_point_energy_to_add_eV": {"barrier": {"H": -0.038, "D": -0.027}, "reverse_barrier": {"H": 0.002, "D": 0.001}, "reaction_energy": {"H": -0.039, "D": -0.028}}}, "rates": {"about": "Estimates as (kT/h) exp(−barrier/kT), with any zero-point term above, and with no entropy or tunnelling. They are for atoms that already lie as at that end, so the supply of a reactant isn't in them. A barrier under 0.15 eV has none, nor has a path with no top between its ends, or an end that is held or that lies over a dip. The isotope ratio is from the harmonic partition functions of the modes above. An error of 0.1 eV is a factor of 18 at 125 °C, and of 6 at 400 °C.", "forward at 125 °C": {"log10_per_second": {"HSE06": -18.8, "HISS": -20.0, "r²SCAN": -18.9, "r²SCAN+rVV10": -19.3, "RPBE": -18.9}, "spread_in_decades": 1.2, "rate_over_that_with_D_for_every_moving_H": 1.2}, "forward at 400 °C": {"log10_per_second": {"HSE06": -5.6, "HISS": -6.3, "r²SCAN": -5.7, "r²SCAN+rVV10": -5.9, "RPBE": -5.7}, "spread_in_decades": 0.7, "rate_over_that_with_D_for_every_moving_H": 1.1}}, "electrons_in_HSE06": {"gap of amorphous HfO₂, eV": 5.55, "start": {"iao_charges": {"N226": -0.76, "H227": 0.32, "H228": 0.32, "H229": 0.3, "Hf6": 1.58, "O191": -0.88}}, "top": {"iao_charges": {"N226": -0.91, "H227": 0.26, "H228": 0.28, "H229": 0.36, "Hf6": 1.59, "O191": -0.87}, "localised orbitals over the valence edge of amorphous HfO₂": [{"eV": 1.01, "spin": "both", "filling": 1.0, "largest_shares": {"N226": 0.58}}]}, "end": {"iao_charges": {"N226": -0.86, "H227": 0.27, "H228": 0.28, "H229": 0.36, "Hf6": 1.58, "O191": -0.87}, "localised orbitals over the valence edge of amorphous HfO₂": [{"eV": 0.54, "spin": "both", "filling": 1.0, "largest_shares": {"N226": 0.44, "O210": 0.08}}]}}, "ends_in_HSE06": {"start": [{"atom": "N226", "bonds_angstrom": {"H227": 1.017, "H228": 1.017, "H229": 1.017, "Hf1": 2.338}, "bond_angles_degrees": [104.1, 105.5, 106.5, 107.0, 108.8, 123.8]}, {"atom": "H227", "bonds_angstrom": {"N226": 1.017}}, {"atom": "H228", "bonds_angstrom": {"N226": 1.017}}, {"atom": "H229", "bonds_angstrom": {"N226": 1.017}}, {"atom": "Hf6", "bonds_angstrom": {"O107": 2.053, "O171": 2.118, "O77": 2.122, "O80": 2.126, "O98": 2.147, "O119": 2.193, "O191": 2.375}}, {"atom": "O191", "bonds_angstrom": {"Si153": 1.611, "Hf24": 2.125, "Hf6": 2.375}, "bond_angles_degrees": [97.5, 117.3, 136.0]}], "end": [{"atom": "N226", "bonds_angstrom": {"H227": 1.007, "H228": 1.009, "Hf1": 2.168, "Hf6": 2.364}, "bond_angles_degrees": [105.4, 106.1, 107.5, 108.8, 112.8, 115.9]}, {"atom": "H227", "bonds_angstrom": {"N226": 1.007}}, {"atom": "H228", "bonds_angstrom": {"N226": 1.009}}, {"atom": "H229", "bonds_angstrom": {"O77": 0.974}}, {"atom": "Hf6", "bonds_angstrom": {"O98": 2.045, "O80": 2.089, "O171": 2.121, "O79": 2.136, "O107": 2.198, "N226": 2.364, "O191": 2.408}}, {"atom": "O191", "bonds_angstrom": {"Si153": 1.632, "Hf24": 2.126, "Hf6": 2.408}, "bond_angles_degrees": [100.6, 121.8, 135.0]}]}, "near_atoms_in_HSE06_angstrom": {"start": {"H229": [-5.05, -1.14, 1.72], "O77": [0.24, -0.25, -0.7], "O191": [-1.92, -0.07, 1.0], "O195": [0.2, 2.5, -0.22], "O161": [1.54, 0.22, 1.89], "Hf23": [1.29, -1.29, 0.67], "Hf33": [0.97, 1.3, -2.05], "O180": [-0.63, -2.31, 1.01], "Si153": [-1.58, -1.35, 1.92], "O107": [-0.92, 0.88, -2.77], "Hf6": [-1.77, -0.33, -1.35], "Hf24": [-1.5, 2.01, 1.08], "O215": [2.5, 1.28, -0.67], "O98": [-2.56, -2.19, -0.62], "Hf34": [-0.82, -3.28, -0.98], "O80": [-2.42, 1.61, -0.77], "O119": [-0.69, -1.91, -2.43], "O58": [-0.59, -0.93, 3.16], "Hf10": [2.46, 3.12, 0.32], "O164": [-2.87, -1.96, 2.7], "Hf20": [-0.56, 4.31, -1.03], "O171": [-3.04, -1.0, -2.91], "Hf1": [4.33, 0.23, -0.42], "O162": [-3.41, 2.27, 2.0], "N226": [-5.29, -0.21, 1.41], "H227": [-4.4, 0.22, 1.19], "O210": [4.37, 1.92, 0.68], "O79": [-4.85, 0.8, -1.41], "O50": [-1.91, -4.86, -0.35], "O206": [-3.6, 0.26, 3.74], "O69": [0.09, -4.92, -2.14], "Hf14": [-4.05, -3.27, -1.54], "O86": [-2.54, -3.69, -2.83], "Hf19": [4.62, -3.02, 0.51], "Si154": [-3.89, 1.81, 3.51], "O43": [-5.32, -1.79, -0.81], "Hf11": [0.81, -4.41, -4.65], "O209": [-5.4, -2.97, 2.23], "O44": [-5.46, 2.13, 3.37], "H228": [5.33, 0.28, 2.22]}, "top, those over 0.1 Å from the start": {"H229": [0.0, 0.0, 0.0], "O77": [0.58, -0.49, -0.6], "O191": [-1.66, 0.07, 0.95], "O195": [0.11, 2.34, -0.17], "O161": [1.45, 0.14, 1.88], "Hf23": [1.61, -1.58, 0.92], "Hf33": [0.97, 1.16, -2.0], "O180": [-0.54, -2.26, 1.13], "Si153": [-1.47, -1.21, 1.94], "O107": [-1.11, 0.84, -2.41], "Hf6": [-2.62, -0.05, -1.25], "Hf24": [-1.54, 2.18, 1.18], "O215": [2.57, 1.35, -0.75], "O98": [-2.54, -2.0, -0.66], "Hf34": [-0.79, -3.12, -0.86], "O80": [-2.68, 1.9, -0.55], "O119": [-0.57, -2.21, -2.54], "O58": [-0.62, -0.82, 3.3], "Hf10": [2.52, 2.99, 0.38], "O164": [-2.83, -1.79, 2.62], "Hf20": [-0.51, 4.15, -1.07], "O171": [-3.11, -1.09, -3.03], "Hf1": [4.64, 0.24, -0.47], "O162": [-3.39, 2.42, 2.12], "N226": [-4.63, -0.17, 0.73], "H227": [-4.45, 0.4, 1.55], "O210": [4.48, 1.83, 0.72], "O79": [-4.55, 0.68, -1.79], "O50": [-2.32, -4.46, -0.34], "O206": [-3.66, 0.35, 3.74], "O69": [-0.08, -4.96, -1.81], "Hf14": [-3.93, -3.4, -1.47], "O86": [-2.74, -3.7, -3.05], "Si154": [-3.92, 1.91, 3.6], "O43": [-5.28, -1.92, -0.96], "Hf11": [0.81, -4.32, -4.86], "O44": [-5.46, 2.26, 3.46], "H228": [6.72, -1.08, 0.97]}, "end, those over 0.1 Å from the start": {"H229": [-0.04, 0.05, -0.02], "O77": [0.6, -0.39, -0.61], "O191": [-1.57, 0.08, 0.95], "O195": [0.07, 2.49, -0.14], "Hf23": [1.58, -1.48, 0.86], "O180": [-0.54, -2.25, 1.1], "Si153": [-1.43, -1.2, 1.95], "O107": [-1.1, 0.9, -2.43], "Hf6": [-2.62, -0.1, -1.21], "Hf24": [-1.56, 2.19, 1.2], "O215": [2.47, 1.57, -0.73], "O98": [-2.57, -2.07, -0.66], "Hf34": [-0.82, -3.15, -0.86], "O80": [-2.68, 1.88, -0.55], "O119": [-0.6, -2.15, -2.49], "O58": [-0.55, -0.84, 3.28], "Hf10": [2.23, 3.17, 0.34], "O164": [-2.8, -1.75, 2.64], "Hf20": [-0.65, 4.27, -1.06], "O171": [-3.08, -1.07, -3.04], "Hf1": [4.85, -0.02, -0.47], "O162": [-3.45, 2.32, 2.1], "N226": [-4.23, -0.23, 0.52], "H227": [-4.05, 0.5, 1.19], "O210": [4.8, 1.59, 0.62], "O79": [-4.52, 0.65, -1.85], "O50": [-2.32, -4.55, -0.35], "O206": [-3.85, 0.3, 3.75], "O69": [-0.11, -4.91, -1.92], "Hf14": [-3.97, -3.44, -1.45], "O86": [-2.74, -3.69, -3.02], "Hf19": [4.63, -3.12, 0.58], "Si154": [-4.0, 1.87, 3.59], "O43": [-5.32, -2.01, -0.82], "Hf11": [0.81, -4.34, -4.84], "O44": [-5.53, 2.3, 3.47], "H228": [6.92, -1.1, 1.01]}}, "other_routes_in_r²SCAN": ["Its end relaxed to the start's bonds, or most of the way."], "run_times": ["r²SCAN relaxation in our DFT code (225 atoms): 109 s on 16 vCPUs (AMD EPYC).", "r²SCAN single point with a search for lower states in our DFT code (225 atoms): 203 s on 16 vCPUs (AMD EPYC).", "sketches of the reaction's routes from a model of springs: 4 s on 2 vCPUs (AMD EPYC).", "searches for saddles and their ends with a learned potential, and not DFT (229 atoms): 108 s on one shared H100.", "search of the reaction's routes with the learned potential PET-MAD (229 atoms): 857 s on 16 vCPUs (AMD EPYC).", "r²SCAN single point in our DFT code, 2 runs (229 atoms): 83 to 116 s each on 16 vCPUs (AMD EPYC 9755).", "r²SCAN relaxation of a reaction's end in our DFT code, 4 runs (229 atoms): 400 to 986 s each on 16 vCPUs (AMD EPYC, AMD EPYC 9755, Intel Xeon).", "r²SCAN elastic band in our DFT code (229 atoms): 3,705 s on 16 vCPUs (AMD EPYC).", "r²SCAN single point with a search for lower states in our DFT code, 3 runs (229 atoms): 15 to 16 s each on one H100.", "HSE06 relaxation in our DFT code (225 atoms): 633 s on 16 vCPUs (AMD EPYC).", "HSE06 single point with a search for lower states in our DFT code (225 atoms): 48 s on one H200.", "HSE06 relaxation of a reaction's end in our DFT code, 2 runs (229 atoms): 23 to 24 s each on one H100.", "HSE06 elastic band in our DFT code (229 atoms): 195 s on one H100.", "HSE06 single point with a search for lower states in our DFT code, 3 runs (229 atoms): 49 to 50 s each on one H100.", "HISS single point with a search for lower states in our DFT code, 3 runs (229 atoms): 66 to 68 s each on one H100.", "HISS single point with a search for lower states in our DFT code (225 atoms): 75 s on one H200.", "RPBE single point with a search for lower states in our DFT code, 3 runs (229 atoms): 11 to 12 s each on one H100.", "RPBE single point with a search for lower states in our DFT code (225 atoms): 91 s on 16 vCPUs (AMD EPYC).", "r²SCAN+rVV10 single point with a search for lower states in our DFT code, 3 runs (229 atoms): 12 to 13 s each on one H100.", "r²SCAN+rVV10 single point with a search for lower states in our DFT code (225 atoms): 117 s on 16 vCPUs (AMD EPYC).", "r²SCAN displacements of hydrogen in our DFT code, 3 runs (229 atoms): 180 to 373 s each on 16 vCPUs (AMD EPYC, Intel Xeon)."]}